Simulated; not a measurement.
{"formula": "CaEu2I6", "space_group": "P-31m", "property": "Mössbauer parameters", "of": {"nucleus": "151Eu"}, "method": {"name": "r²SCAN+rVV10", "program": "dft", "known_error": "In our tests its isomer shifts missed 26 measured ones by 1.3 mm/s on average, of a range of 14."}, "notes": ["The parameters are for atoms at rest. Velocities are for the γ ray of 21.54 keV. The coupling is eQVzz, for the ground level's tabulated quadrupole moment Q of +903 mb (Stone, IAEA, INDC(NDS)-0833, 2021).", "The isomer shift is against EuF₃, from the density at the nucleus by a straight line that is fitted to the measured shifts of 26 sites. It spreads the shifts of Eu(II) about half as widely again as they are measured. For Eu(III) it has held only in oxides and a fluoride. Beside Cl and Br, r²SCAN left that ion partly divalent, and its shift 4 mm/s too low. We haven't compared this nucleus's calculated couplings with measured ones.", "Spin–orbit coupling is left out, which can move the gradients at and beside Eu and I. In our tests it moved some heavy elements' by next to nothing, and Bi's in Bi₂Se₃ by over half.", "The gradients are those of the magnetic state, whose order, uneven filling of the orbitals or slight distortion can give a site a gradient or an asymmetry that the structure's symmetry forbids.", "The remaining notes are on the crystal's structure and ground state.", "r²SCAN can make the volume of a compound of divalent Eu 5% too small.", "r²SCAN puts europium's filled 4f states too high, so the real gap may be much wider than r²SCAN's.", "With spin–orbit coupling a gap in r²SCAN+rVV10 is usually too narrow, so it needn't be nearer the real one than the gap without.", "r²SCAN+rVV10 can choose the wrong magnetic order, or give one to a crystal that really has none."], "caution": "The crystal's structure or ground state is in some doubt; see the notes after the results.", "values": {"sites": {"Eu": {"isomer_shift_mm_per_s": -13.4, "quadrupole_coupling_mm_per_s": -0.27, "Vzz_1e21_V_per_m2": -0.21, "asymmetry": 0, "Vzz_axis": "along c"}}}, "structure": {"cell": {"a": 7.933, "c": 7.059}, "sites": [["Ca", "1a", 0, 0, 0], ["Eu", "2d", "1/3", "2/3", 0.5], ["I", "6k", 0.3327, 0, 0.2398]], "relaxed_in": "r²SCAN+rVV10", "starting_structure": "a calculated one from the Alexandria database"}, "ground_state": {"method": "r²SCAN+rVV10", "program": "dft", "energy_above_hull_meV_per_atom": 45, "magnetic_order": "ferromagnetic", "kind_of_order_is_decided_in_this_method": false}, "notes_on_the_results": {"notes": ["No hyperfine field is given, since in our tests at Eu and Gd its contact part was 3 to 8 times the whole measured field.", "The remaining notes are on the crystal's structure and ground state.", "Another structure of this formula, one built by analogy in space group P2_1/c, lies 31 meV per atom below the crystal.", "The magnetic order is undecided, since the lowest states are too close to rank with confidence.", "The gap depends on the order: in r²SCAN+rVV10 and on the same k-points, another state, with opposed spins and no net moment, has a gap that is 0.11 eV wider."]}, "run_times": {"this_property": ["r²SCAN+rVV10 single point with electric field gradients (9 atoms, 150 k-points, spin-polarised): 60 s on 16 vCPUs (Intel Xeon)."]}}